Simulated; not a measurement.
{"step": "SiH3N(CH3)2* → SiH2N(CH3)2* + H*", "covered_by": "CO*, 10 in the cell, or 8.1 a nm²", "face": "tetragonal MoSi₂(112)", "about": "Part of a network of reactions for the thermal atomic layer deposition of MoSi2 on itself. The slab was cut from the crystal at rev-vdW-DF2's lattice (a = 3.215, c = 7.867 Å), and is 8.3 Å thick, with its lowest 57% of atoms held and Si outermost. In rev-vdW-DF2 it had the lowest surface energy of 19 endings of 9 low-index faces that aren't polar, each in its smallest cell, at chemical potentials midway between those of the film's equilibria with its two neighbouring solids. In rev-vdW-DF2's tests of this slab with Cl, CO and an adatom, a finer k-mesh than the energies' moved an energy of adsorption by up to 0.02 eV (1.8%), a wider cell (where the site was the same) by 0.03 eV (2.3%), and more held layers by 0.09 eV (7.4%), where the percentages are of those energies' mean size. Its outer atoms shift off their symmetric places, in patterns that lie within 0.02 eV a cell of one another. The film is taken to be this form of the crystal, though it may grow in another, or be amorphous.", "method": "Plane-wave PAW DFT in our DFT code. rev-vdW-DF2 made the structures and vibrations, from starts that learned potentials proposed, and r²SCAN+rVV10, optB88-vdW and RPBE are single points on those structures. optB88-vdW is close kin to rev-vdW-DF2, so their agreement shows little. RPBE has no dispersion, so it binds large fragments too weakly, to the slab and to each other. A star marks what is adsorbed. Energies are electronic, with no zero-point energy unless they say so. PET-MAD ran with D3 dispersion. The slab is Mo24Si60, with its lowest 48 atoms held, in a cell of 1.24 nm² by 27.5 Å, with a dipole correction. Its k-mesh is 2×2 shifted for structures and 3×3 for energies, which are extrapolated from a Gaussian smearing of 0.2 eV. Each energy had a search for lower electronic states. rev-vdW-DF2's also tested for a magnet, and the other methods have spin only where it found one. In a bond or a structure the slab's atoms are marked (s) and the layer's (l), and z is from the slab's highest atom under the layer alone. Atoms count as bonded within 1.22 times the sum of their covalent radii plus 0.1 Å, and hollows of different stacking aren't told apart. Wavenumbers are with the slab held still, so by the reduced mass the stretch of a bond to one of its atoms is too low, by up to about half where that atom is much the lighter. The layer is held still too, so the stretch of a heavy atom's bond to one of its light atoms can be several times too low. The layer's copies are spectators, and whatever the equation names is added to them. Every structure has that same count, which stay whole on the slab but are arranged anew, and its energy is taken against the layer alone, as its own search arranged it, which needn't be the lowest way. What is added can squeeze the spectators into the rest of a small cell, which can cost more than on a wide face at this coverage. Only a metal atom that is added, bare or in a complex, may bond to spectators, and not if one of its ligands is their like. Any other bond to one counts as another species, and so as another step. Whether such a layer would form, or last at a process's temperature, isn't tested here. Each reactant and product is at its lowest found, in a cell of its own with the whole layer. But SiH3N(CH3)2* was sought by landing the free molecule, so a lower form may lie behind a barrier. A path may pass through such a form, and the values still count from the given one.", "the_layer_alone_in_rev-vdW-DF2": {"copies_by_their_bonds": {"C to 1 Si": 3, "C to 1 Mo": 3, "C to 2 Si": 2, "C to 2 Si; O to 1 Si": 1, "C to 1 Mo and 1 Si": 1}, "it_rebuilds_the_face": "It moves atoms of the slab by up to about 1.6 Å."}, "search": "The learned potential PET-MAD began 18 scans and 40 guesses with the bonds half made, tried tops in 96 further arrangements of the spectators, and refined the lowest. DFT tried 2 of its lowest paths, and a lower one may exist. Moves between sites, of the spectators too, are taken to be faster than the step.", "known_errors": ["Against 15 barriers of small molecules on Ru, Rh, Ir and NiAl, derived from measurements (three are those of functionals that match molecular beams, one of them RPBE), the mean absolute error was 0.41 eV (46% of the mean size) in rev-vdW-DF2, 0.50 (55%) in r²SCAN+rVV10, 0.35 (39%) in optB88-vdW and 0.16 (18%) in RPBE. On average rev-vdW-DF2 put the 7 from the gas 0.56 eV (77%) too low, the 5 splittings on the surface 0.29 eV (31%) too low and the 3 recombinations 0.28 eV (22%) too high. In rev-vdW-DF2, 29 differences between them of over 0.2 eV (0.87 on average) were 58% off, and 86% had the right sign. So rev-vdW-DF2 missed our pass mark (0.2 eV and 25%, with differences under 50% off and 85% right in sign). RPBE met it. Trends between faces are barely tested. No measured case had a halogen, a precursor or a large ligand, or was on Mo or a silicide.", "That check is of clean faces. Among spectators only two values were checked, water's binding among O on Ru and CO's barrier to burning among O on Rh (with 0.44 of a layer, against the measured 0.5), and the mean absolute error was 0.18 eV (20% of the mean size) in rev-vdW-DF2, 0.33 (37%) in r²SCAN+rVV10, 0.18 (21%) in optB88-vdW and 0.27 (30%) in RPBE. These are too few for a pass.", "A lower arrangement may exist. A fragment that is no step's reactant has seldom had such a start.", "Of 161 random states and tops on covered faces, a search twice as long from another seed found one lower by over 0.1 eV for 29 (18%), by 1.12 eV at most, and only a higher one for 25. It found one for 1 of the 2 that had none.", "In 14 random cases with no spin in the narrower cells, VASP's r²SCAN+rVV10 gave the saddles' heights over their two ends within 0.008 eV of this program's on average (1.0% of their mean size), and 0.04 eV at worst."], "outcome": "On the lowest proposed path DFT couldn't converge this step's saddle, so the barrier is only an estimate, which may be too high or too low. The top is no stationary point: DFT relaxed it with its reacting coordinates held where PET-MAD's path was highest, and with springs on any other bond within the adsorbate that was about to part. Its distances from the slab were held too, as a first relaxation slid away from that point or was otherwise unsound. ", "top_above_the_reactants_eV": {"clean": {"rev-vdW-DF2": 0.41, "r²SCAN+rVV10": 0.48, "optB88-vdW": 0.47, "RPBE": 0.45}}, "top_above_the_free_molecule_eV": {"clean": {"rev-vdW-DF2": -0.87, "r²SCAN+rVV10": -0.9, "optB88-vdW": -0.84, "RPBE": 0.22}}, "in_rev-vdW-DF2": {"apart": {"SiH3N(CH3)2*": "it lies clear of the slab"}, "at_the_top": {"bonds_to_the_slab_Å": {"H13–Si(s)": [1.5]}, "own_bonds_Å": {"C1–N5": 1.46, "N5–C6": 1.46, "N5–Si10": 1.69, "Si10–H11": 1.48, "Si10–H12": 1.49}, "bader_charge_e": -0.21, "bader_charges_e": {"C1": 0.33, "N5": -1.45, "C6": 0.32, "Si10": 2.23}, "work_function_eV": {"the_layer_alone": 5.72, "with_it": 4.22}, "moment_of_the_cell_μB": 0.55, "wavenumbers_cm-1": "23i 20 40 53 91 99 189 206 271 293 305 365 401 586 636 657 673 857 993 1038 1071 1122 1155 1280 1396 1419 1423 1435 1440 1465 2052 2159 2223 2897 2927 2964 2988 3029 3035", "to_the_nearest_spectators_Å": ["H4–O(l) 2.32", "H9–O(l) 2.69", "H13–C(l) 2.70"], "structure_Å": "C1 0.00 0.00 4.31; H2 -0.51 0.88 4.73; H3 0.84 -0.26 4.97; H4 0.40 0.26 3.32; N5 -0.92 -1.13 4.19; C6 -0.32 -2.31 3.59; H7 0.00 -2.07 2.56; H8 0.57 -2.63 4.17; H9 -1.04 -3.14 3.54; Si10 -2.54 -1.08 4.66; H11 -3.34 -2.17 4.03; H12 -3.09 0.30 4.74; H13 -3.97 -0.49 1.80; Si(s) -4.48 -0.78 0.42; O(l) 0.28 0.56 1.02; O(l) -0.69 -4.46 1.22; C(l) -6.35 -0.21 0.56"}}, "notes": ["SiH3N(CH3)2* is bound differently on the clean face (N to 1 Si), so the two faces' values are of unlike states.", "The top's structure and vibrations were found without spin. Its single point has spin, which lowers it by 0.06 eV in rev-vdW-DF2.", "The two faces' tops are bound in unlike ways, so their difference includes a change of path.", "In RPBE the reactant lies above the free molecule at this structure, so barriers and rates from that state mean little there."], "notes_on_the_results": {"doubts": ["The top, with the layer, moves an atom of the slab by about 1.75 Å, so it doesn't simply lie on the face as that was cut.", "Another path has a saddle in rev-vdW-DF2, at +1.00 eV from this top."]}, "run_times": ["a search for a fragment's layers with the learned potential PET-MAD (128 atoms): 5,764 s on 16 vCPUs (AMD EPYC).", "anneals by molecular dynamics, and relaxations with a learned potential, and not DFT (104 atoms): 109 s on one shared H100.", "relaxations with a learned potential, and not DFT (104 atoms): 1 s on one shared H100.", "rev-vdW-DF2 relaxation of a slab in our DFT code, 5 runs (104 atoms): 157 to 329 s each on 16 vCPUs (AMD EPYC, Intel Xeon).", "rev-vdW-DF2 single point on a slab in our DFT code, with a search for lower electronic states, 6 runs (104 to 117 atoms): 25 to 778 s each on 16 vCPUs (AMD EPYC, Intel Xeon).", "a search for a fragment's poses with the learned potential PET-MAD (97 atoms): 1,043 s on 16 vCPUs (AMD EPYC).", "a search for a step's saddles with the learned potential PET-MAD, 2 runs (97 to 117 atoms): 1,905 to 3,892 s each on 16 vCPUs (AMD EPYC).", "a search for a fragment's poses among spectators with the learned potential PET-MAD (117 atoms): 1,006 s on 16 vCPUs (Intel Xeon).", "rev-vdW-DF2 search for a saddle and its ends in our DFT code, with the learned potential PET-MAD choosing the steps, 3 runs (117 atoms): 1,543 to 3,277 s each on 16 vCPUs (AMD EPYC, Intel Xeon).", "r²SCAN+rVV10 single point on a slab in our DFT code, with a search for lower electronic states, 2 runs (104 atoms): 122 to 216 s each on 16 vCPUs (AMD EPYC, Intel Xeon).", "optB88-vdW single point on a slab in our DFT code, with a search for lower electronic states, 2 runs (104 atoms): 44 to 73 s each on 16 vCPUs (AMD EPYC, Intel Xeon).", "RPBE single point on a slab in our DFT code, with a search for lower electronic states, 2 runs (104 atoms): 70 to 73 s each on 16 vCPUs (Intel Xeon).", "rev-vdW-DF2 relaxation of a held top in our DFT code, with the learned potential PET-MAD choosing the steps (117 atoms): 274 s on 16 vCPUs (Intel Xeon).", "r²SCAN+rVV10 single point on a slab in our DFT code, with a search for lower electronic states (117 atoms): 237 s on 32 vCPUs (AMD EPYC).", "optB88-vdW single point on a slab in our DFT code, with a search for lower electronic states (117 atoms): 131 s on 32 vCPUs (AMD EPYC).", "RPBE single point on a slab in our DFT code, with a search for lower electronic states (117 atoms): 196 s on 32 vCPUs (Intel Xeon).", "rev-vdW-DF2 force constants of an adsorbate by finite differences in our DFT code, 3 runs (117 atoms): 356 to 1,022 s each on 16 vCPUs (AMD EPYC, Intel Xeon)."]}